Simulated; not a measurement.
{"formula": "AlCr2Te4", "space_group": "Fd-3m", "property": "plasma frequency and Fermi velocity", "method": {"name": "r²SCAN+rVV10", "program": "The DFT code and BoltzTraP2 26.3.1", "known_error": "In our tests on 28 metals, its plasma frequencies missed the measured ones by 13% in the median and were mostly too high, most of all in the magnets Fe and FeSn, at 1.7 and 2.6 times the measured."}, "notes": ["BoltzTraP2 interpolated the bands from 72 irreducible k-points. The sums over the Fermi surface are at 300 K, without spin–orbit coupling. The plasma frequency is Drude's, unscreened. All electrons are taken to have one mean free path λ, which isn't calculated. Correlations that make electrons heavier are left out.", "These are the figures of the magnetic order that is given, and can change much with that order.", "The remaining notes are on the crystal's structure and ground state.", "r²SCAN+rVV10 can give a metal moments that are too large, or that the real one lacks, and can choose the wrong order."], "structure": {"origin_choice": 2, "cell": {"a": 11.471}, "sites": [["Al", "8a", 0.125, 0.125, 0.125], ["Cr", "16d", 0.5, 0.5, 0.5], ["Te", "32e", 0.2584, 0.2584, 0.2584]], "relaxed_in": "r²SCAN+rVV10", "starting_structure": "a calculated one from the Alexandria database"}, "values": {"plasma_frequency_eV": 2.07, "rms_fermi_velocity_1e5_m_per_s": 3.69, "resistivity_times_mean_free_path_1e-16_ohm_m2": 46.3, "spin_polarisation_of_current_percent": 72}, "ground_state": {"method": "r²SCAN+rVV10", "program": "dft", "energy_above_hull_meV_per_atom": 31, "magnetic_order": "ferromagnetic"}, "notes_on_the_results": {"notes": ["The mean plasma frequency is 1.92 eV for the majority spin and 0.78 eV for the minority spin, which add in squares. In these sums the two spins have 0.31 and 0.02 states per eV and atom, with root-mean-square velocities of 3.52 and 6.00 × 10⁵ m/s. With one relaxation time, the current's spin polarisation is 72%, in favour of the majority spin."]}, "run_times": {"this_property": ["r²SCAN+rVV10 single point with band energies, 5 runs (14 atoms, 6×6×6 k-mesh, spin-polarised): from 8 s (bands at 16 k-points) to 1.9 min (bands at 320 k-points) on 16 vCPUs, summing to 3.2 min.", "BoltzTraP2, band interpolation and Boltzmann transport, 3 runs (14 atoms, 7 bands): from 5 s (16 irreducible k-points) to 6 s (72 irreducible k-points) on 4 vCPUs (Intel Xeon), summing to 17 s.", "Together these used 53 vCPU-minutes."]}}